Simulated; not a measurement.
{"formula": "Y2Ti3Si4", "space_group": "P2_1/c", "property": "surface energy and work function", "of": {"face": "(0 1 0)", "termination": "half a plane of Ti, with Si at 0.28 Å beneath it as cut"}, "method": {"name": "r²SCAN on a slab", "program": "dft", "known_error": "In our r²SCAN tests on four faces of Fe and Ni, work functions were 0.25 to 1.0 eV too low, and Fe's mean surface energy matched measurement; other magnets' are untested."}, "notes": ["The slab was started in the crystal's magnetic order, and no other was tried at the face.", "The surface stress is rough: in our test on one face of a metal, it went from 0.8 to 1.9 N/m with the mesh and the thickness.", "The moments are sizes, for each element's outermost atoms, however deep those lie. Each is within a sphere whose radius is about 0.4 of its atom's shortest bond, so a change in that bond at the face changes the value by that alone.", "The cut leaves half of one plane on each side, and a face that ends in a whole plane can have very different values.", "The cut breaks 15.3 Ti–Si (2.67 to 2.80 Å), 13.1 Y–Si (2.84 to 2.95 Å), 8.8 Y–Ti (3.29 to 3.40 Å), 4.4 Si–Si (2.49 to 2.50 Å), 4.4 Ti–Ti (3.03 to 3.05 Å) and 2.2 Y–Y (3.49 Å) bonds per nm², for the two new faces together.", "The slab is bare and stoichiometric. A learned potential (PET-OMat) chose its cut and starting positions, from which r²SCAN relaxed it. A reconstruction may have been missed, and no other thickness was tried."], "caution": "The crystal's structure or ground state is in some doubt; see the notes after the results.", "structure": {"cell": {"a": 7.051, "b": 7.051, "c": 6.852, "beta": 108.88}, "sites": [["Y", "4e", 0.3096, 0.1694, 0.4327], ["Ti", "2a", 0, 0, 0], ["Ti", "4e", 0.2429, 0.6763, 0.2506], ["Si", "4e", 0.0022, 0.1238, 0.63], ["Si", "4e", 0.4164, 0.5403, 0.6298]], "relaxed_in": "r²SCAN", "starting_structure": "a calculated one from the Alexandria database", "slab": {"atoms": 72, "thickness_A": 14.1, "surface_cell": {"a": 7.05, "b": 13.23, "gamma": 78.6}}}, "values": {"surface_energy_J_per_m2": 1.96, "work_function_eV": 3.87, "tensile_surface_stress_averaged_over_directions_N_per_m": 0.5, "outer_atoms_move_out_from_slab_middle_A": {"Ti": -0.26}, "moment_within_spheres_of_topmost_atoms_μB": {"Ti": 1.14}, "their_moment_within_spheres_in_the_crystal_μB": {"Ti": 0.49}}, "ground_state": {"method": "r²SCAN", "program": "dft", "energy_above_hull_meV_per_atom": 0, "magnetic_order": "ferromagnetic"}, "notes_on_the_results": {"notes": ["Another cut of this face gives 1.96 J/m².", "The remaining notes are on the crystal's structure and ground state.", "DFT often gives a metal weak moments that the real one lacks, so this one's may not be real."]}, "run_times": {"this_property": ["The learned potential PET-OMat, first guess at the structure, which DFT may not use (18 atoms): 5 s on 4 vCPUs (AMD EPYC).", "The learned potential PET-OMat, screening and relaxations of candidate slabs, 3 runs (at most 96 atoms): from 43 s (1 face) to 2.1 min (15 faces) on 16 vCPUs (Intel Xeon), summing to 3.9 min.", "r²SCAN relaxation in a fixed cell, 6 runs (spin-polarised, cell with vacuum): from 2.4 min (36 atoms, 36 k-points, 5 steps) to 10 min (72 atoms, 18 k-points, 6 steps) on 16 vCPUs (Intel Xeon), summing to 33 min.", "r²SCAN single point, 10 runs (spin-polarised): from 46 s (36 atoms, 64 k-points, cell with vacuum) to 11 min (72 atoms, 40 k-points, cell with vacuum) on 16 vCPUs, summing to 43 min.", "Together these used 21 vCPU-hours.", "These runs were for 5 cuts of its faces together."]}}